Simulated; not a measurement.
{"formula": "Zn4BeS5", "space_group": "I-4m2", "property": "point defect", "of": {"defect": "Zn on S's site", "site": ["S", "2c", 0, 0.5, 0.25]}, "method": {"name": "DD-RSH-CAM supercell at one k-point, with the atoms held where r²SCAN left them after a search in PBEsol, and corrected for its size", "program": "VASP 6.6.1, with our DFT code for the band gap and the permittivities, and pydefect 0.10.1 for the correction", "known_error": "This sort of defect wasn't checked systematically, but donors' levels deeper than 0.1 eV were 0.4 eV from measured ones on average, and anion vacancies' 0.2 eV."}, "notes": ["Only the nearest neighbours are listed, so longer bonds may be left out.", "The remaining notes are on the crystal's structure and ground state.", "The gap in r²SCAN is typically 20 to 30% too narrow, by our tests."], "caution": "Some of these results are doubtful; see the notes after them.", "values": {"host_band_gap_eV": 4.46, "stable_charges": null, "transition_levels": [{"charges": "+2/+1", "above_valence_band_eV": null, "below_conduction_band_eV": null}, {"charges": "+1/0", "above_valence_band_eV": null, "below_conduction_band_eV": null}, {"charges": "0/-2", "above_valence_band_eV": null, "below_conduction_band_eV": null}]}, "structure": {"cell": {"a": 3.726, "c": 26.625}, "sites": [["Zn", "4e", 0, 0, 0.1981], ["Zn", "4e", 0, 0, 0.4057], ["Be", "2a", 0, 0, 0], ["S", "2c", 0, 0.5, 0.25], ["S", "4f", 0, 0.5, 0.042], ["S", "4f", 0, 0.5, 0.6462]], "relaxed_in": "r²SCAN", "starting_structure": "a calculated one, made by putting other elements into a structure from the Materials Project or the Crystallography Open Database and relaxing it with the learned potential PET-OMat"}, "ground_state": {"method": "r²SCAN", "program": "our DFT code", "energy_above_hull_meV_per_atom": 22, "magnetic_order": "none"}, "notes_on_the_results": {"notes": ["Charges from +2 to −4 were calculated, in a supercell of 90 atoms whose images lie 11.2 Å apart. There, at one mean-value k-point, away from Γ, VASP relaxed 25 defect structures with PBEsol, and then, with r²SCAN, the best at each charge that the defect held. A relaxation stops, often at its first step in the second functional, once it is predicted to gain under 4 meV more in the first or 8 meV in the second, and that gain is counted. One that runs out of steps may have up to 50 meV left. The size correction (after Kumagai and Oba) uses a static permittivity of 8.2 to 8.5 by axis. Of three sites it is on the one that is lowest at a charge of −4, by 0.04 and 0.55 eV in PBEsol. Its other charges were started only there, and on another site its levels may differ.", "VASP then ran DD-RSH-CAM on six of the defect's structures and on the perfect cell, with the atoms held. Those are the states that were stable in r²SCAN or might become so, and the hybrid hasn't tested any other charge. The valence-band top is the perfect cell's highest level, moved by r²SCAN's step from its k-point to the true top, and the gap of 4.5 eV is DD-RSH-CAM's by our DFT code. DD-RSH-CAM's share of exact exchange falls from 100% at short range to 19% at long range, which is the inverse of the crystal's electronic permittivity, and is half way between at 0.4 Å.", "As the Fermi level rises through the gap, the defect's charge seems to go from +2 to +1, then 0, then −2. (+2/+1) isn't settled, and came out 2.24 eV above the valence-band top and 2.22 eV below the conduction-band bottom. (+1/0) isn't settled, and came out 2.46 eV above the valence-band top and 2.00 eV below the conduction-band bottom. (0/−2) isn't settled: at a charge of −1, the search for a trapped hole found only one that has at most a quarter of its orbital on any one atom, and whose depth this method can't give. Such a carrier can still be a small polaron that one atom shares with its neighbours. By r²SCAN or r²SCAN+rVV10, with the self-interaction taken out, most that we examined had over two thirds of their orbital on seven atoms. Whatever that state's energy, the charges 0 and −2 cross 3.86 eV above the valence-band top and 0.61 eV below the conduction-band bottom. The charge of 0 may not be stable at all, since the state at a charge of −1 may lie lower.", "Counting from the valence-band top, the study from r²SCAN's energies, in HSE06's gap of 3.8 eV, has (+2/+1) at 1.65 eV; (+1/0) at 1.88 eV; (0/−2) unsettled at 3.25 eV. That puts (+2/+1) 2.11 eV and (+1/0) 1.87 eV below HSE06's conduction-band bottom. Not all of that study's levels are settled.", "At a charge of −2, it has 4 Zn at 2.23 to 2.35 Å, where S had 4 Zn at 2.32 Å, and lies 0.5 Å off the site, and 2 Zn atoms have moved 0.7 to 0.8 Å off their sites. At a charge of 0, it has 4 Zn at 2.41 Å, where S had 4 Zn at 2.32 Å. At a charge of +1, with one unpaired electron, it has 4 Zn at 2.54 to 2.57 Å, where S had 4 Zn at 2.32 Å. At a charge of +2, it has 4 Zn at 2.75 Å, where S had 4 Zn at 2.32 Å.", "The study in r²SCAN has these doubts, which the hybrid hasn't tested. A separate search, for the crystal's doping limits, found this defect lower, with a formation energy at the valence-band top of 5.96 eV at a charge of −1, though perhaps on another site. So a stable charge or a level may be missing or wrong here."]}, "run_times": {"this_property": ["Our DFT code, r²SCAN DFPT permittivity and Born charges with their ground state (10 atoms, 49 k-points, further k-points of its own for the field's response): 43 s on 4 vCPUs (AMD EPYC).", "Our DFT code, RPA@r²SCAN dielectric matrix at one q-point with its ground state (10 atoms, 9 k-points, 771 empty bands, 150 eV screening cutoff): 24 s on 16 vCPUs (AMD EPYC).", "Our DFT code, DD-RSH-CAM single point (10 atoms, 25 k-points): 17 s on 16 vCPUs (AMD EPYC).", "Our DFT code, DD-RSH-CAM's screened stand-in single point with band energies (10 atoms, 25 k-points, bands at 3 k-points): 89 s on 16 vCPUs (AMD EPYC).", "Our DFT code, r²SCAN single point (10 atoms, 49 k-points): 4 s on 4 vCPUs (Intel Xeon 6975P-C).", "Our DFT code, HSE06 single point with band energies (10 atoms, 25 k-points, bands at 3 k-points): 27 s on 16 vCPUs (AMD EPYC).", "Our DFT code, r²SCAN single point with band energies (10 atoms, 144 k-points, bands at 4 k-points): 11 s on 4 vCPUs (AMD EPYC).", "Our DFT code, r²SCAN DFPT Γ-point phonons, permittivity and Born charges with their ground state (10 atoms, 49 k-points, further k-points of its own for the field's response): 24 s on 16 vCPUs (AMD EPYC).", "pydefect, finite-size charge corrections, 41 runs: 2 to 5 s each on 4 vCPUs, summing to 1.9 min.", "Its runs, timed or not, include those on the perfect crystal, and the semilocal search for the defect's structures."]}}